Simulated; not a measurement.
{"title": "On LaF₃(0001), one La atom takes 1 HCOO in exchange for the surface's halide", "sort": "ligand exchange", "process": "A model of a step in thermal atomic layer etching. Materials and reagents are varied systematically, so this pair needn't be a known or workable etch.", "surface": "LaF₃(0001). The reacting atom is one of the top La atoms, chosen for its low coordination. It starts with 9 F as neighbours, of which no F is terminal.", "notation": "Each energy is that of its equation's right side less the left, so it's negative where energy is released. What isn't in square brackets is a gas.", "series": [{"series": "On fluorides and fluorinated surfaces, a metal atom takes 1 HCOO in exchange for the surface's halide", "what_changes": "the surface", "here": "LaF₃(0001)"}, {"series": "On LaF₃(0001), one La atom takes 1 of an anionic ligand in exchange for the surface's halide", "what_changes": "the ligand", "here": "HCOO"}, {"series": "On LaF₃(0001), one La atom takes one HCOO after another", "what_changes": "their number", "here": 1}], "method": {"slab": "The slab was cut from the crystal, at r²SCAN+rVV10's lattice, as a stoichiometric and nonpolar one whose ending the learned potential PET-MAD chose. Both its sides were relaxed in r²SCAN+rVV10 before its lowest atoms were held. For this record DFT relaxed all but the 24 held atoms of the slab's 108 (La₂₇F₈₁), in a periodic cell of 12.39 by 12.39 Å at 60° (1.33 nm²) that is 30 Å high.", "dft": "Plane-wave PAW DFT in our DFT code, with a cutoff of 570 eV (around which the plane waves fade out), the Γ point alone, Gaussian smearing of 0.02 eV and a dipole correction. Each gas is one molecule in a box, at the same cutoff. Structures were converged on r²SCAN+rVV10's own forces, to 0.03 eV/Å unless a doubt says otherwise, by our optimiser, in which a learned potential only chooses the next point. Each energy is then a single point with a search for lower electronic states, magnetic ones included. The values in HSE06-D3(BJ), rev-vdW-DF2, RPBE and ωB97M-V are such single points on r²SCAN+rVV10's structures, and not those methods' own minima or saddles. RPBE has no dispersion term, so can put a state that dispersion binds, as it does a large adsorbed molecule, far too high.", "search": "Each changed surface was searched with the potential PET-MAD-S 1.6, learned from r²SCAN without spin, with D3(BJ) added, in 144 to 480 relaxations from random starts, short hot dynamics, ligands placed anew and hops of anions. Only forms in which every ligand is whole and bonded to the reacting atom, and no other metal atom has moved by over 1.6 Å, were counted. Those counts include a deeper search, from new starts and with more moves of anions, for the surface without its La atom and 3 F. The vacancy was also searched without the limit on moves, which gained 0.1 eV at most. Molecules' shapes and spins were searched with the learned potential OrbMol-v2. DFT relaxed the lowest one or few of each, and its own lowest is given. A lower form may exist.", "crystal": "The bulk crystal is LaF₃ in the space group P-3c1, relaxed in r²SCAN+rVV10, with a 4×4×3 mesh of k-points."}, "known_errors": ["This sort missed our check against the temperatures at which chlorosilanes and TiCl₄ begin to etch fluoride powders, which tests only an order. Over 17 cases, the energy of an atom's whole removal from one flat face in r²SCAN+rVV10 put 28 of 38 like pairs (74%) in the measured order, where the mark was 75% and chance gives 50%. Those cases rest on seven slabs, and no other ligand or sort of surface was tested.", "A search with twice the effort and another seed led DFT to a form of one of the changed surfaces over 0.1 eV lower in 11 of 46 repeated cases (by up to 1.33 eV). Those repeats were made without any deeper search. On halides, slabs with 1.5 to 2.1 times the atoms changed 12 cases' energies by 0.076 eV on average (2.1% of their mean size), and by at most 0.22. VASP, on the same structures and where it found the same total moments, changed 26 cases' energies by 0.035 eV on average (1.3% of their mean size), and by at most 0.18. A finer k-mesh changed 24 cases' energies by 0.007 eV on average (0.2% of their mean size), and by at most 0.08.", "With two or more ligands on the atom, one search alone can miss a far lower form. ", "Molecules and crystals passed our check of the changes between like cases, against measured or tabulated enthalpies, which include the vibrations that these energies lack. r²SCAN+rVV10's mean errors, with their shares of the enthalpies' mean size, were 0.17 eV (5%) for 19 sublimations of halides, 0.10 eV (9%) for 13 gaseous dimers and adducts, 0.31 eV (33%) for 9 gas reactions that each exchange two to four F for Cl (half of it from InF₃ alone) and 0.33 eV (35%) for 4 reactions that form gaseous acetylacetonates. In the first two groups its values mostly lie above the enthalpies. On r²SCAN+rVV10's structures the four shares were 4, 8, 50 and 52% in HSE06-D3(BJ); 11, 10, 39 and 46% in rev-vdW-DF2; 43, 42, 41 and 53% in RPBE; 4, 5, 35 and 24% in ωB97M-V.", "Energies are electronic ones, extrapolated to no smearing, with no zero-point, thermal or entropy terms and no spin–orbit coupling. They hold for this slab and coverage, and the slab's size wasn't varied for this case.", "These are differences between minima. No barrier was calculated, nor any decomposition of the ligands, and each gas is the one written molecule, though some would condense or form larger ones."], "values": [{"quantity": "energy to take up the last ligand from its acid", "definition": "[the starting surface] + HCOOH → [the surface with 1 HCOO on its La atom and 1 F fewer] + HF", "eV": {"r²SCAN+rVV10": 0.0, "HSE06-D3(BJ)": -0.05, "rev-vdW-DF2": 0.05, "RPBE": 0.41, "ωB97M-V": -0.06}, "agreement": "The 4 methods with dispersion disagree on the sign, and span 0.11 eV."}, {"quantity": "energy for the atom to leave with its ligands", "definition": "[the surface with 1 HCOO on its La atom and 1 F fewer] → [the surface without its La atom and 3 F] + LaF₂(HCOO)", "eV": {"r²SCAN+rVV10": 6.12, "HSE06-D3(BJ)": 5.71, "rev-vdW-DF2": 5.14, "RPBE": 2.61, "ωB97M-V": 6.33}, "agreement": "The 4 methods with dispersion agree on the sign, and span 1.19 eV, or 19% of r²SCAN+rVV10's value. RPBE, without dispersion, has the same sign as r²SCAN+rVV10."}, {"quantity": "energy for the atom to leave as its plain halide", "definition": "[the starting surface] → [the surface without its La atom and 3 F] + LaF₃", "eV": {"r²SCAN+rVV10": 6.3, "HSE06-D3(BJ)": 5.88, "rev-vdW-DF2": 5.32, "RPBE": 3.04, "ωB97M-V": 6.5}, "agreement": "The 4 methods with dispersion agree on the sign, and span 1.18 eV, or 19% of r²SCAN+rVV10's value. RPBE, without dispersion, has the same sign as r²SCAN+rVV10."}, {"quantity": "energy of the whole removal from this site", "definition": "[the starting surface] + HCOOH → [the surface without its La atom and 3 F] + LaF₂(HCOO) + HF", "eV": {"r²SCAN+rVV10": 6.12, "HSE06-D3(BJ)": 5.66, "rev-vdW-DF2": 5.19, "RPBE": 3.02, "ωB97M-V": 6.27}, "agreement": "The 4 methods with dispersion agree on the sign, and span 1.08 eV, or 18% of r²SCAN+rVV10's value. RPBE, without dispersion, has the same sign as r²SCAN+rVV10."}, {"quantity": "energy of the whole removal from the bulk crystal", "definition": "[one La atom's share of the bulk crystal] + HCOOH → LaF₂(HCOO) + HF", "eV": {"r²SCAN+rVV10": 4.39, "HSE06-D3(BJ)": 4.19, "rev-vdW-DF2": 3.8, "RPBE": 2.35, "ωB97M-V": 4.5}, "agreement": "The 4 methods with dispersion agree on the sign, and span 0.70 eV, or 16% of r²SCAN+rVV10's value. RPBE, without dispersion, has the same sign as r²SCAN+rVV10."}], "states": {"about": "All of these are r²SCAN+rVV10's, unless a key names another method. An atom's number is its place in the cell, and a bonded neighbour is any atom within about 1.3 times the sum of the covalent radii. A slab's gap and edges are those of the whole thin slab at its k-points, surface states and underside included, so they aren't the material's own. Where a molecule has no bound empty level, its LUMO is a state of its box. The dipole is the whole cell's, and is positive where its positive end is on top. Numbers differ from state to state. Positions are those of the reacting atom, its ligands and their bonded neighbours, or of the atoms around a vacancy, with the vacuum along +z.", "each": [{"state": "the starting surface", "formula": "La₂₇F₈₁", "bonded_neighbours_Å": {"La27": "9 F at 2.37 to 2.97"}, "bonds_that_tie_it_to_the_surface_Å": {"La27": [2.37, 2.41, 2.42, 2.43, 2.48, 2.49, 2.51, 2.59, 2.97]}, "bader_charges_e": {"La27": 2.39}, "gap_eV": {"r²SCAN+rVV10": 6.93, "HSE06-D3(BJ)": 9.03}, "band_edges_from_the_vacuum_eV": {"r²SCAN+rVV10": {"highest_filled": -8.97, "lowest_empty": -2.04}, "HSE06-D3(BJ)": {"highest_filled": -10.04, "lowest_empty": -1.01}}, "dipole_e_Å": 0.01, "positions_Å": "La27 4.07 2.27 14.47; F65 6.55 1.16 13.26; F75 4.26 2.13 12.07; F83 3.93 4.47 13.26; F84 1.91 1.52 13.26; F85 4.13 0.00 13.67; F86 2.06 3.58 15.10; F87 6.19 3.58 14.66; F98 5.65 0.96 15.67; F99 2.54 0.83 15.67"}, {"state": "the surface with 1 HCOO on its La atom and 1 F fewer", "formula": "La₂₇CHO₂F₈₀", "other_starts_relaxed_by_dft_lie_higher_by_eV": [0.0, 0.06, 0.07], "bonded_neighbours_Å": {"La27": "8 F at 2.39 to 2.96, O108 2.57"}, "bonds_that_tie_it_to_the_surface_Å": {"La27": [2.39, 2.4, 2.44, 2.45, 2.46, 2.47, 2.55, 2.96]}, "ligands'_bonds_to_metal_atoms_Å": ["HCOO: O108–La7 2.66, O108–La27 2.57, O110–La19 2.53"], "rise_from_its_starting_place_Å": -0.03, "bader_charges_e": {"La27": 2.39, "O108": -1.31, "O110": -1.25, "sum over the ligands": -0.78}, "gap_eV": {"r²SCAN+rVV10": 5.47, "HSE06-D3(BJ)": 7.18}, "band_edges_from_the_vacuum_eV": {"r²SCAN+rVV10": {"highest_filled": -7.63, "lowest_empty": -2.16}, "HSE06-D3(BJ)": {"highest_filled": -8.56, "lowest_empty": -1.38}}, "dipole_e_Å": 0.03, "positions_Å": "La7 6.11 -1.16 14.44; La19 8.37 2.38 14.56; La27 4.03 2.32 14.44; F65 6.51 1.14 13.35; F75 4.27 2.12 12.07; F83 3.87 4.46 13.23; F84 1.92 1.54 13.24; F85 2.05 3.59 15.10; F86 6.15 3.58 14.57; F97 4.15 0.03 13.76; F98 2.47 0.88 15.66; O108 5.57 0.95 15.98; C109 6.28 1.38 16.95; O110 7.34 2.01 16.84; H111 5.90 1.16 17.97"}, {"state": "HCOOH", "formula": "CH₂O₂", "bonded_neighbours_Å": {"H1": "O2 0.97"}, "bader_charges_e": {"H1": 0.59, "O4": -1.21}}, {"state": "HF", "formula": "HF", "bonded_neighbours_Å": {"H1": "F2 0.92"}, "bader_charges_e": {"H1": 0.72, "F2": -0.72}}, {"state": "the surface without its La atom and 3 F", "formula": "La₂₆F₇₈", "other_starts_relaxed_by_dft_lie_higher_by_eV": [0.05, 0.15], "bonded_neighbours_Å": {"F82": "La15 2.37, La26 2.47, La14 2.67", "F73": "La25 2.37, La26 2.58, La24 2.66", "F81": "La5 2.45, La24 2.46, La22 2.61", "F94": "La7 2.43, La19 2.55, La25 2.61", "F84": "La19 2.33, La22 2.37", "F83": "La7 2.31, La14 2.42", "F95": "La14 2.32, La15 2.37", "La15": "8 F at 2.37 to 2.96"}, "gap_eV": {"r²SCAN+rVV10": 6.39, "HSE06-D3(BJ)": 8.53}, "dipole_e_Å": 0.2, "positions_Å": "La15 0.14 2.26 14.46; F73 4.30 2.24 11.92; F81 4.04 4.77 13.41; F82 2.01 1.29 13.35; F83 4.10 -0.75 15.29; F84 -5.83 3.83 15.07; F94 6.53 1.07 13.49; F95 1.17 0.60 15.81"}, {"state": "LaF₂(HCOO)", "formula": "LaCHO₂F₂", "bonded_neighbours_Å": {"La1": "F2 2.10, F3 2.10, O4 2.46, O6 2.46, C5 2.80"}, "bader_charges_e": {"La1": 2.26, "F2": -0.74, "F3": -0.74, "O4": -1.26, "O6": -1.26}, "homo_lumo_gap_eV": {"r²SCAN+rVV10": 5.93, "HSE06-D3(BJ)": 6.86}, "positions_Å": "La1 7.91 8.71 7.97; F2 6.05 8.13 8.75; F3 8.06 10.65 7.17; O4 9.93 7.75 8.99; C5 10.11 6.98 8.01; O6 9.35 6.96 7.00; H7 10.98 6.30 8.02"}, {"state": "LaF₃", "formula": "LaF₃", "bonded_neighbours_Å": {"La1": "F2 2.10, F3 2.10, F4 2.10"}, "bader_charges_e": {"La1": 2.24, "F4": -0.75}}]}, "run_times": ["r²SCAN+rVV10 relaxation in our DFT code, with the learned potential PET-MAD choosing the steps, 11 runs (104 to 111 atoms): 36 to 265 s each on 16 vCPUs (AMD EPYC, Intel Xeon).", "r²SCAN+rVV10 single point in our DFT code, with a search for lower electronic states, 11 runs (104 to 111 atoms): 54 to 399 s each on 16 vCPUs (AMD EPYC, Intel Xeon).", "search for low forms with the learned potential PET-MAD and D3(BJ), 5 runs (104 to 111 atoms): 1,548 to 3,701 s each on 16 vCPUs (AMD EPYC, Intel Xeon).", "search for low forms with the learned potential PET-MAD and D3(BJ) (108 atoms): 1,878 s on 32 vCPUs (AMD EPYC).", "rev-vdW-DF2 single point in our DFT code, with a search for lower electronic states, 4 runs (104 to 111 atoms): 42 to 144 s each on 16 vCPUs (AMD EPYC, Intel Xeon).", "RPBE single point in our DFT code, with a search for lower electronic states, 4 runs (104 to 111 atoms): 34 to 68 s each on 16 vCPUs (AMD EPYC).", "HSE06-D3(BJ) single point in our DFT code, with a search for lower electronic states, 2 runs (104 to 108 atoms): 15 to 16 s each on one H100.", "ωB97M-V single point in our DFT code, with a search for lower electronic states, 3 runs (104 to 108 atoms): 33 to 36 s each on one H200.", "HSE06-D3(BJ) single point in our DFT code, with a search for lower electronic states (111 atoms): 1,170 s on 16 vCPUs (Intel Xeon).", "ωB97M-V single point in our DFT code, with a search for lower electronic states (111 atoms): 1,197 s on 16 vCPUs (AMD EPYC).", "search for a molecule's low forms with the learned potential OrbMol-v2, 4 runs (2 to 7 atoms): 11 to 22 s each on 8 vCPUs (AMD EPYC).", "r²SCAN+rVV10 relaxation of a molecule in our DFT code, with the learned potential OrbMol-v2 choosing the steps, 4 runs (2 to 7 atoms): 12 to 31 s each on 16 vCPUs (AMD EPYC).", "r²SCAN+rVV10 single point of a molecule in our DFT code, with a search for lower electronic states, 4 runs (2 to 7 atoms): 30 to 162 s each on 8 vCPUs (AMD EPYC, Intel Xeon).", "rev-vdW-DF2 single point of a molecule in our DFT code, with a search for lower electronic states, 4 runs (2 to 7 atoms): 18 to 125 s each on 8 vCPUs (AMD EPYC, Intel Xeon).", "RPBE single point of a molecule in our DFT code, with a search for lower electronic states, 4 runs (2 to 7 atoms): 9 to 39 s each on 8 vCPUs (AMD EPYC, Intel Xeon).", "HSE06-D3(BJ) single point of a molecule in our DFT code, with a search for lower electronic states, 3 runs (2 to 5 atoms): 19 to 28 s each on 8 vCPUs (AMD EPYC).", "ωB97M-V single point of a molecule in our DFT code, with a search for lower electronic states, 3 runs (2 to 5 atoms): 66 to 84 s each on 8 vCPUs (AMD EPYC).", "HSE06-D3(BJ) single point of a molecule in our DFT code, with a search for lower electronic states (7 atoms): 57 s on 16 vCPUs (Intel Xeon).", "ωB97M-V single point of a molecule in our DFT code, with a search for lower electronic states (7 atoms): 1,029 s on 16 vCPUs (Intel Xeon).", "HSE06-D3(BJ) single point in our DFT code, with a search for lower electronic states (104 atoms): 16 s on one H200.", "r²SCAN+rVV10 single point of the bulk crystal in our DFT code, with a search for lower electronic states (24 atoms): 11 s on 16 vCPUs (AMD EPYC).", "rev-vdW-DF2 single point of the bulk crystal in our DFT code, with a search for lower electronic states (24 atoms): 9 s on 16 vCPUs (AMD EPYC).", "RPBE single point of the bulk crystal in our DFT code, with a search for lower electronic states (24 atoms): 9 s on 16 vCPUs (AMD EPYC).", "HSE06-D3(BJ) single point of the bulk crystal in our DFT code, with a search for lower electronic states (24 atoms): 364 s on 16 vCPUs (AMD EPYC).", "ωB97M-V single point of the bulk crystal in our DFT code, with a search for lower electronic states (24 atoms): 36 s on one H200."]}